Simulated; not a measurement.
{"property": "capture of carriers at a defect's level", "host": "β-Ga₂O₃", "formula": "Ga2O3", "space_group": "C2/m", "defect": "S on a site of O next to a vacancy of O", "symbol": "S_O–v_O", "level": "(+1/0)", "lies_on": "site 1 of O's 3 kinds (3 Ga at a mean 1.91 Å in the crystal) and site 3 of O's 3 kinds (3 Ga at a mean 1.87 Å in the crystal)", "method": "Every value is calculated by DFT, and not measured, in our plane-wave PAW DFT code. Each is under its method's name: the screened hybrid HSE06; DD-r²SCAN, which is r²SCAN with a share of 1/ε∞ = 0.265 of unscreened exact exchange; the middle-range hybrid HISS; or plain r²SCAN, whose gap is too narrow. The cell has 170 sites, on r²SCAN's lattice, with one mean-value k-point and smooth cutoffs centred on 510 eV (HSE06 and HISS) and 540 eV (DD-r²SCAN and r²SCAN). Each charge's start came from a search of many sites, shapes and spins in r²SCAN and HSE06, on an earlier build. HSE06 relaxed those starts. To find two states that a downhill path joins, one charge's structure is then given the other charge and relaxed. Each method relaxed both states at those spins, and followed each along the line through the minima, with closed shells kept unpolarised. Lower electronic states were searched for at both minima's structures, and not at the other points. The points take a looser SCF tolerance than the default, which moved a test's energy by under 0.2 meV. Where the carrier leaves its orbital on the defect, the difference of the two curves is extended as a straight line. Levels have Kumagai and Oba's correction (Phys. Rev. B 89, 195205), and count from that method's own band edges. The ions beyond the cell are added, as a second vibration that a point charge displaces, to the relaxation energies, Huang–Rhys factors, light, barriers and cross-sections. Cross-sections follow Alkauskas, Yan and Van de Walle (Phys. Rev. B 90, 075202), on each method's anharmonic curves. All take HSE06's electron–phonon coupling with the bands within 26 meV of the edge, uncorrected for the cell's charge, and a point charge's Sommerfeld factor at HSE06's harmonic mean mass. That analysis is by our own code. There is no spin–orbit coupling, dispersion term, vibrational entropy or narrowing of the gap by vibrations.", "lab_check": {"result": "This kind missed most of the marks that were set before it was compared with measurements. Only its levels passed. The figures are HSE06's, mostly for Si, Ge and GaN, and no gate oxide or silicon nitride was checked.", "levels": "Passed in HSE06 and DD-r²SCAN, and missed in the other two. 55 of 57 were found, and missed by 0.13 eV on average (10% of the gap), and by up to 0.67. DD-r²SCAN's missed by 0.13, HISS's by 0.18 and r²SCAN's by 0.28. Differences within a host missed by 0.14 eV, which is 90% of their mean size, though those over 0.2 eV had the right sign in 93% of pairs. The only three in oxides (Ga₂O₃ and ZnO) were all about 0.4 eV too shallow (34 to 71% of their depth). HSE06's gaps of GaN and AlN are 8% too narrow, and the other hybrids' 5 to 16% too wide. Oxides' gaps may be further off.", "relaxation_energies": "Missed. 20 were too large by 0.17 eV on average (53% of the measured mean), as an offset and not a factor, and the other hybrids' were larger still. In GaN about 0.07 eV of that comes from how the measured ones are defined. Changes within a host were good to 28%, and those over 0.1 eV had the right sign in 96% of pairs. Ten phonon energies were 37% too low, largely as they leave out the ions beyond the cell.", "light": "Missed. All 16 energies were too low, by 0.45 eV on average (17%; DD-r²SCAN's missed by 12% and HISS's by 11%) and by up to 1.3 in ZnO, though changes over 0.2 eV within a host all had the right sign. Ten widths in GaN were within 11% on average, but their order was unreliable.", "cross_sections": "Missed badly. 30 of 44 got a value. The 16 that release under three times their relaxation energy were off by a median factor of 10, and by up to 10⁵. The other 14 were off by a median factor of about 6,000, and by up to 10¹⁰ or more, nearly all too low, as were all 7 at attractive centres.", "barriers": "Missed. The cross-sections' own had a value for only 11, which missed by 0.02 eV on average, or as much as their size. Of the 16 classical barriers on the curves, 8 were under 0.1 eV, and the rest were 0.12 to 2.3 eV. So a high barrier or a small cross-section here doesn't show that the real capture is slow."}, "known_error": "A random sample, of 69 levels of 25 defects, was repeated in HSE06 in a cell about twice as large, at one k-point. In gaps over 2 eV the levels moved by 0.3% of the gap on average, the relaxation energies by 1.5% of their mean and the barriers by 5% of theirs. In narrower gaps those were 1.3%, 7% and 27%, the last mostly in a few cases. Cross-sections typically moved under twofold, but at worst by over 10⁵ (in Ge). By the later, fuller set of those repeats, about one in nine distances between the minima, and one in seven Huang–Rhys factors, moved by 10% or more. Searching 26 crossings in all coordinates changed their barriers by about 20% of their mean, and lowered 5 by over 0.1 eV. In a small cell, VASP's HSE06 repeated 172 sums of the two relaxation energies to 0.3% of their mean in the wider gaps, and to 0.5% in the narrower. In one more it ended in another electronic state, and was 55% higher. A barrier that rests on an extended curve is rough. Searching 61 defects again, with three times the random moves, found a lower state at 7 of their 183 stable charges (4%).", "definitions": "Q is the mass-weighted distance along the straight line from the higher charge's minimum (x = 0) to the lower's (x = 1). A charge's relaxation energy is its energy at the other's structure above its own minimum. Its phonon energy is from the cell's curvature along Q about that minimum, and its Huang–Rhys factor counts the phonons in its relaxation. A barrier on the curves is the least classical energy at which the two states meet, with the carrier at its band's edge. Tunnelling or a crossing off the line can make a real activation energy far lower, and a repulsive centre's field adds to it. Marcus's is (released − λ)²/4λ, for the mean relaxation energy λ, where the two are within twofold. A capture is inverted if it releases more than the final charge's relaxation energy. Light's energies are vertical ones, between the level and that band's edge. They're given where they lie in the gap and both charges keep the carrier on the defect, and don't show that it glows. A width is at half height, for a Gaussian. It takes one vibration along the line for all those in the cell, and so is narrower than they would give wherever soft and stiff ones both take part. A cross-section is for direct capture by many phonons alone, into one final structure, and is the coefficient over √(3kT/m), with the density-of-states mass. It leaves out capture through excited or hydrogen-like states, other vibrations, Auger capture and light, so a real one can be far larger. The carrier is taken to be in its band, though many oxides trap holes by themselves. A host's atom between the sites, with an empty site beside it, has sometimes just swung aside by about 1 Å, with its bonds whole. A small v is a vacancy.", "notes_with_values_in_HSE06_unless_they_name_another_method": ["In this host HSE06 traps a hole with no defect, about 0.24 eV from its band's edge. So a defect binds one only by as much as its level is deeper than that.", "Some of these results are doubtful; see the notes after them."], "band_gap_eV": {"HSE06": 4.21, "DD-r²SCAN": 5.54, "HISS": 5.39, "r²SCAN": 3.02}, "level_above_valence_band_eV": {"HSE06": 1.96, "DD-r²SCAN": 2.77, "HISS": 2.67, "r²SCAN": 1.12}, "distance_between_the_minima_u½Å": {"HSE06": 3.46, "DD-r²SCAN": 3.64, "HISS": 3.68, "r²SCAN": 3.3}, "longest_move_of_an_atom_Å": {"HSE06": 0.28, "DD-r²SCAN": 0.29, "HISS": 0.3, "r²SCAN": 0.26}, "part_of_each_relaxation_energy_from_ions_beyond_the_cell_eV": 0.3, "states": [{"charge": 1, "net_spin_μB": 1, "structure_in_HSE06": "One S lies 0.38 Å from a 3-fold site of O, with 3 Ga at 2.19 to 2.31 Å. A 3-fold site of O is empty, 3.03 Å from the S.", "relaxation_energy_eV": {"HSE06": 1.07, "DD-r²SCAN": 1.2, "HISS": 1.24, "r²SCAN": 0.93}, "phonon_energy_meV": {"HSE06": 23, "DD-r²SCAN": 23, "HISS": 23, "r²SCAN": 22}, "Huang_Rhys_factor": {"HSE06": 38.0, "DD-r²SCAN": 43.0, "HISS": 45.0, "r²SCAN": 33.0}}, {"charge": 0, "net_spin_μB": 0, "structure_in_HSE06": "One S lies 0.42 Å from a 3-fold site of O, with 3 Ga at 2.23 to 2.27 Å and 5 O at 2.84 to 2.89 Å. A 3-fold site of O is empty, 3.09 Å from the S. Of the host's other atoms, these have drawn together: Ga–Ga from 3.04 to 2.55 Å.", "relaxation_energy_eV": {"HSE06": 1.27, "DD-r²SCAN": 1.38, "HISS": 1.44, "r²SCAN": 1.15}, "phonon_energy_meV": {"HSE06": 29, "DD-r²SCAN": 29, "HISS": 30, "r²SCAN": 28}, "Huang_Rhys_factor": {"HSE06": 37.0, "DD-r²SCAN": 41.0, "HISS": 42.0, "r²SCAN": 34.0}}], "electron_capture": {"reaction": "S_O–v_O(+1) + e⁻ → S_O–v_O(0)", "centre": "attractive", "energy_released_eV": {"HSE06": 2.25, "DD-r²SCAN": 2.77, "HISS": 2.72, "r²SCAN": 1.9}, "barrier_rests_on_an_extended_curve_in": "HSE06", "Marcus's_barrier_eV": {"HSE06": 0.25, "DD-r²SCAN": 0.43, "HISS": 0.35, "r²SCAN": 0.18}, "emitted_light_eV": {"HSE06": 0.98, "DD-r²SCAN": 1.39, "HISS": 1.28, "r²SCAN": 0.75}, "its_width_at_0_K_eV": {"HSE06": 0.51, "DD-r²SCAN": 0.53, "HISS": 0.54, "r²SCAN": 0.49}, "absorbed_light_that_frees_the_carrier_eV": {"HSE06": 3.32, "DD-r²SCAN": 3.97, "HISS": 3.97, "r²SCAN": 2.82}, "doubts_on_the_cross_section": "An attractive centre often captures much faster through its hydrogen-like states.", "direct_multiphonon_cross_section_at_300_K_cm²": {"HSE06": 5.1e-15, "DD-r²SCAN": 7e-17, "HISS": 4e-16, "r²SCAN": 3.2e-14}, "its_range_among_the_hybrids_in_decades": 1.9, "in_HSE06": {"coupling_eV_per_u½Å": 0.085, "coupling_taken_at": "S_O–v_O(0)", "Sommerfeld_factor_at_300_K": 7.7, "coefficient_at_300_K_cm³_per_s": 1.2e-07, "cross_section_cm²": {"150 K": 1.9e-15, "450 K": 1.1e-14}, "its_activation_energy_near_300_K_eV": 0.05}}, "hole_capture": {"reaction": "S_O–v_O(0) + h⁺ → S_O–v_O(+1)", "centre": "neutral", "energy_released_eV": {"HSE06": 1.96, "DD-r²SCAN": 2.77, "HISS": 2.67, "r²SCAN": 1.12}, "barrier_rests_on_an_extended_curve_in": "DD-r²SCAN, HISS and r²SCAN", "barrier_on_the_curves_eV": {"r²SCAN": 0.01}, "Marcus's_barrier_eV": {"HSE06": 0.13, "DD-r²SCAN": 0.42, "HISS": 0.33, "r²SCAN": 0.0}, "emitted_light_eV": {"HSE06": 0.89, "DD-r²SCAN": 1.57, "HISS": 1.42, "r²SCAN": 0.2}, "its_width_at_0_K_eV": {"HSE06": 0.47, "DD-r²SCAN": 0.49, "HISS": 0.49}, "absorbed_light_that_frees_the_carrier_eV": {"HSE06": 3.23, "DD-r²SCAN": 4.15, "HISS": 4.11, "r²SCAN": 2.27}, "doubts_on_the_cross_section": "With the coupling at S_O–v_O(0) instead, HSE06 gives 3.9e-18 cm². A value over 1.1e-14 cm² passes what s-wave scattering allows at 300 K, so it only shows that the capture is very fast.", "direct_multiphonon_cross_section_at_300_K_cm²": {"HSE06": 4.5e-17, "DD-r²SCAN": 2.3e-21, "HISS": 3.8e-20, "r²SCAN": 1.3e-14}, "its_range_among_the_hybrids_in_decades": 4.3, "in_HSE06": {"coupling_eV_per_u½Å": 0.018, "coupling_taken_at": "S_O–v_O(+1)", "Sommerfeld_factor_at_300_K": 1.0, "coefficient_at_300_K_cm³_per_s": 2.7e-10, "cross_section_cm²": {"150 K": 2.4e-17, "450 K": 9.6e-17}, "its_activation_energy_near_300_K_eV": 0.04}}, "agreement_between_methods": {"the_level_lies": {"in the gap's lower half": "HSE06, DD-r²SCAN, HISS and r²SCAN"}, "the_lower_barrier_on_the_curves_is": {"the electron's": "HSE06, DD-r²SCAN and HISS", "the hole's": "r²SCAN"}, "the_electron's_capture_is": {"inverted": "HSE06, DD-r²SCAN, HISS and r²SCAN"}, "the_hole's_capture_is": {"inverted": "HSE06, DD-r²SCAN, HISS and r²SCAN"}, "range_of_λ_among_the_hybrids_as_percent_of_its_mean": 14}, "atoms_in_HSE06": {"orbital_that_takes_the_carrier": "By Löwdin's projections at x = 0.5 and one k-point, which can make like atoms differ, it has 26% on Ga1 (mostly p), 21% on Ga2 (mostly p) and 14% on S1 (mostly p), and 3% on the half of the atoms that is furthest from the defect.", "bonds_and_near_distances_that_change_most_Å_from_+1_to_0": ["Ga1–Ga2 2.952 → 2.548", "Ga3–Ga2 3.620 → 3.304", "Ga3–Ga1 3.326 → 3.132", "Ga2–O3 1.835 → 1.920", "Ga2–O4 1.806 → 1.873", "Ga1–O6 1.844 → 1.908", "O5–Ga1 1.836 → 1.891", "Ga4–O2 2.077 → 2.131"], "shortest_distances_between_a_vacancy's_neighbours_Å": ["Ga–Ga 2.95 → 2.55 (3.04 in the perfect crystal)", "Ga–Ga 3.33 → 3.13 (3.33 in the perfect crystal)", "Ga–Ga 3.62 → 3.30 (3.33 in the perfect crystal)"], "columns": "atom | place at x = 0, in Å from the defect's middle | move to x = 1, in Å | moments at x = 0 and 1, in μB | Bader charges likewise", "nearest_atoms": ["S1 | 0.91 -0.74 0.96 | 0.05 -0.06 0.02 | 0.12 0.00 | -0.95 -1.01", "Ga1 | -0.03 -0.67 -1.01 | -0.06 0.18 0.04 | 0.28 0.00 | 1.37 1.18", "Ga2 | 0.19 2.25 -0.63 | -0.17 -0.21 -0.07 | 0.21 0.00 | 1.70 1.45", "Ga3 | -3.03 0.75 -1.34 | 0.07 0.00 0.00 | 0.05 0.00 | 1.96 1.94", "Ga4 | 0.17 0.85 2.42 | 0.03 -0.01 -0.06 | 0.01 0.00 | 1.96 1.94", "Ga5 | 0.15 -2.41 2.36 | 0.01 0.00 0.01 | 0.01 0.00 | 1.96 1.95", "O1 | -0.34 0.72 -3.55 | 0.01 0.01 -0.10 | 0.04 0.00 | -1.35 -1.35", "O2 | 0.03 -0.77 3.71 | 0.01 -0.02 0.01 | 0.00 0.00 | -1.34 -1.35", "O3 | 1.43 2.23 -1.97 | -0.01 0.03 -0.01 | 0.04 0.00 | -1.32 -1.34", "O4 | 0.53 2.31 1.15 | -0.02 -0.01 -0.05 | 0.03 0.00 | -1.32 -1.34", "O5 | -0.92 -2.27 -1.05 | 0.01 0.09 0.02 | 0.01 0.00 | -1.32 -1.32", "O6 | 1.46 -0.77 -2.09 | -0.02 0.02 0.02 | 0.03 0.00 | -1.33 -1.34"]}, "curves_in_HSE06": {"columns": "x | Q in u½Å | the cell's energy in eV above its own minimum, of S_O–v_O(+1) | of S_O–v_O(0). Brackets mark a point that the curve leaves out, as one charge's electrons are changing their state there or before it, and a dash one that wasn't obtained.", "points": ["-2.19 | -7.58 | 2.424 | –", "-1.50 | -5.18 | 1.352 | (3.905)", "-0.94 | -3.24 | 0.576 | (2.859)", "-0.43 | -1.50 | 0.130 | 1.803", "0.00 | 0.00 | 0.000 | 0.970", "0.25 | 0.86 | 0.046 | 0.574", "0.50 | 1.73 | 0.189 | 0.268", "0.75 | 2.59 | 0.432 | 0.070", "1.00 | 3.46 | 0.778 | 0.000", "1.36 | 4.69 | 1.438 | 0.162", "1.68 | 5.80 | (2.136) | 0.626", "1.99 | 6.87 | – | 1.431", "2.29 | 7.92 | – | 2.641"]}, "host_crystal": {"primitive_cell_Å": ["0.0000 3.0398 0.0000", "-1.3888 0.0000 5.6410", "6.1283 -1.5199 0.0022"], "supercell_matrix": [[-2, -2, -1], [-4, 1, 0], [1, -1, -2]], "nearest_image_Å": 12.6, "means_over_directions_in_r²SCAN": {"optical_permittivity": 3.78, "static_permittivity": 11.0, "mean_longitudinal_optical_phonon_meV": 80}, "masses_of_one_band_and_valley_in_HSE06": {"electron": {"density_of_states": 0.27, "harmonic_mean": 0.27}, "hole": {"density_of_states": 3.7, "harmonic_mean": 3.6}}}, "notes_on_the_results": {"notes_with_values_in_HSE06_unless_they_name_another_method": ["This S_O–v_O(+1) lies 0.46 eV above the lowest that was found at that charge, which lies on site 1 of O's 3 kinds (3 Ga at a mean 1.91 Å in the crystal) and site 1 of O's 3 kinds (3 Ga at a mean 1.91 Å in the crystal). The level between the two charges' lowest states, which needs a change of site, is at 2.42 eV from the valence band's edge.", "S_O–v_O(+1) is never the lowest charge (a negative U), by at least 0.59 eV: +2 and 0 are equal at 3.01 eV from the valence band's edge, though their lowest states and its own aren't all on one kind of site."]}, "run_times": ["HSE06 relaxation and search for lower electronic states in our DFT code, 4 runs (169 atoms): 23 to 26 s each on one H100.", "HSE06 in our DFT code: both charges' relaxations, the points of both curves, and the searches for lower electronic states (169 atoms): 171 s on one H100.", "HSE06 relaxation of the perfect supercell, and band edges in the primitive cell, in our DFT code (170 atoms): 19 s on one H200.", "HSE06 electron–phonon couplings with the band edges in our DFT code (169 atoms): 147 s on one H100.", "DD-r²SCAN in our DFT code: both charges' relaxations, the points of both curves, and the searches for lower electronic states (169 atoms): 239 s on one H100.", "DD-r²SCAN relaxation of the perfect supercell, and band edges in the primitive cell, in our DFT code (170 atoms): 17 s on one H200.", "HISS in our DFT code: both charges' relaxations, the points of both curves, and the searches for lower electronic states (169 atoms): 230 s on one H100.", "HISS relaxation of the perfect supercell, and band edges in the primitive cell, in our DFT code (170 atoms): 51 s on one H200.", "r²SCAN in our DFT code: both charges' relaxations, the points of both curves, and the searches for lower electronic states (169 atoms): 925 s on 32 vCPUs (AMD EPYC 9755).", "r²SCAN relaxation of the perfect supercell, and band edges in the primitive cell, in our DFT code (170 atoms): 20 s on 32 vCPUs (AMD EPYC)."]}